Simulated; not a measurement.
{"formula": "NiTa8C4S8", "space_group": "R-3m", "property": "orbital make-up of the electronic states", "method": {"name": "r²SCAN, with Löwdin's projections of the states", "program": "our DFT code", "known_error": "In our tests on 61 crystals, our DFT code and VASP agreed within 0.05 eV on a centre and 1 point on a share nine times in ten, but another choice of orbitals often changes a share by 10 to 60% of itself, and typically moves a centre by 0.1 eV, or by 0.3 for an early metal's d and 0.7 for a metal's p."}, "notes": ["Our DFT code projects the states on free atoms' orbitals, made orthogonal by Löwdin's method, and our own script averages over energy, so counts and shares are approximate.", "A shell's centre is the mean energy of the middle 80% of its filled states, over all its element's atoms, and its marks are the means around their 10% and 90% points. Its count includes its share of the bonds, so a formally empty shell has one too.", "Energies are from the Fermi level, and states are counted down to −12 eV, or −17 for Ta 5d, C 2p and S 3p. A shell may have gaps between its marks, so its centre is a mean and needn't be a level. Weight in a distant band can pull a mark far out, and the centre too.", "Densities of states are of both spins, and are converged to about 5%, except beside narrow peaks and in dips. Those at the Fermi level are averaged over about 0.1 eV, so beside a steep edge they take in its tail.", "The rest of the states lies in shells that aren't named, such as most elements' outer s, or in no orbital, as between the atoms. Most metals' empty p shells aren't projected on, so their neighbours' counts and shares take in part of that weight.", "These states are calculated without spin–orbit coupling, which would split Ta 5d.", "The remaining notes are on the crystal's structure and ground state.", "r²SCAN can give a metal moments that are too large, or that the real one lacks, and can choose the wrong order."], "structure": {"cell": {"a": 6.609, "c": 25.504}, "sites": [["Ni", "3a", 0, 0, 0], ["Ta", "6c", 0, 0, 0.1221], ["Ta", "18h", 0.1632, 0.8368, 0.2119], ["C", "3b", 0, 0, 0.5], ["C", "9d", 0.5, 0, 0.5], ["S", "6c", 0, 0, 0.2757], ["S", "18h", 0.1664, 0.8336, 0.6087]], "relaxed_in": "r²SCAN", "starting_structure": "a calculated one from the Materials Project"}, "values": {"filled_shells": {"Ni 3d": {"electrons_per_atom": 8.6, "centre_eV": -2.98, "lower_mark_eV": -5.2, "upper_mark_eV": -1.6}, "Ta 5d": {"electrons_per_atom": 3.8, "centre_eV": null, "lower_mark_eV": null, "upper_mark_eV": -1.1}, "C 2p": {"electrons_per_atom": 3.4, "centre_eV": -5.14, "lower_mark_eV": -7.1, "upper_mark_eV": -2.6}, "S 3p": {"electrons_per_atom": 4.5, "centre_eV": -4.16, "lower_mark_eV": -6.5, "upper_mark_eV": -1.8}}, "states_at_the_fermi_level_per_eV_per_atom": 0.21, "mean_states_per_eV_per_atom_in_ranges_from_the_fermi_level": {"−1.5 to 0 eV": 0.26, "−0.3 to 0 eV": 0.23, "0 to 0.3 eV": 0.28, "0 to 1.5 eV": 0.28}, "shares_at_the_fermi_level_percent": {"Ta 5d": 61, "S 3p": 21, "Ni 3d": 7, "C 2p": 6, "the rest": 4}, "states_at_the_fermi_level_per_eV_per_atom_of_its_element": {"Ni 3d": 0.33, "Ta 5d": 0.34, "C 2p": 0.065, "S 3p": 0.12}}, "ground_state": {"method": "r²SCAN", "program": "our DFT code", "energy_above_hull_meV_per_atom": 18, "magnetic_order": "ferromagnetic"}, "notes_on_the_results": {"notes": ["Part of Ta 5d lies far down, among the s bands, which pull its lower mark down to −10.7 eV, and can pull its centre too, which comes out at −4.55 eV, so neither is given as a value.", "Within 1.5 eV of the Fermi level the density of states, per eV and atom and averaged over about 0.1 eV, is highest (0.39) at +0.35 eV. Within 1.5 eV of the Fermi level it is lowest (0.21) at −0.05 eV."]}, "run_times": {"this_property": ["Our DFT code, r²SCAN single point with density of states (21 atoms, 7×7×7 k-mesh, 12×12×12 k-mesh for the density of states, spin-polarised): 2.2 min on 16 vCPUs (AMD EPYC)."]}}